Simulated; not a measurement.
{"formula": "ScH2Br", "space_group": "R-3m", "property": "refractive index and optical absorption", "method": {"name": "r²SCAN+rVV10 by independent particles, moved to HSE06's gap, without excitons, local fields, phonons or spin–orbit coupling", "program": "dft", "known_error": "In our tests on 54 crystals with direct gaps over 1.2 eV, it missed the refractive index measured below the gap by 3% on average, while Abbe numbers were about a quarter too high, and absorption near the edge was often only half the measured."}, "notes": ["Local fields would lower the index and the absorption most for light polarised perpendicular to its layers. In our tests on four layered semiconductors, that index less the one within the layers was 0.2 to 0.6 too high, so a large birefringence may be half the real one, and a small one many times too small or of the wrong sign."], "caution": "The crystal's structure or ground state is in some doubt; see the notes after the results.", "structure": {"cell": {"a": 3.489, "c": 29.875}, "sites": [["Sc", "6c", 0, 0, 0.1173], ["H", "6c", 0, 0, 0.1855], ["H", "6c", 0, 0, 0.4566], ["Br", "6c", 0, 0, 0.2784]], "relaxed_in": "r²SCAN+rVV10", "starting_structure": "a guess, made by putting other elements into another crystal's structure, and relaxing or resizing it with learned potentials"}, "values": {"refractive_index_at_long_wavelengths": 2.78, "electronic_permittivity": 7.71, "refractive_index_at_589_nm": 2.41, "refractive_index_at_589_nm_by_polarisation": {"across c": 2.39, "along c": 2.5}, "birefringence_at_long_wavelengths": 0.59, "birefringence_at_589_nm": 0.118, "abbe_number": null, "onset_of_direct_absorption_at_1_per_μm_eV": 1.1, "onset_above_band_gap_eV": 0.21, "onset_of_direct_absorption_at_10_per_μm_eV": 1.15, "direct_absorption_at_589_nm_per_μm": 11, "efficiency_of_an_ideal_solar_cell_0.5_μm_thick_by_direct_absorption_percent": 24.2}, "ground_state": {"method": "r²SCAN+rVV10", "program": "dft", "energy_above_hull_meV_per_atom": 0, "magnetic_order": "none"}, "notes_on_the_results": {"notes": ["Every transition is moved up by 0.50 eV, which makes the least direct gap 1.10 eV, as in HSE06. The band gap in HSE06 is 0.88 eV, and without phonons nothing is absorbed between the two.", "The transition across r²SCAN+rVV10's least direct gap, at Γ, is allowed: its Kane energy 2|p|²/m is 7.26 eV, as a mean over polarisations (11 across c and 0.00 along c). That is summed over the 2 transitions within about 0.03 eV of the lowest.", "Some polarisation reaches 1 per μm at 1.10 eV, and at 1.62 eV all of them do, a spread of 0.52 eV. By axis, it is first reached at 1.10 eV across c and 1.62 eV along c.", "Up to 8 eV, the mean ε₂, smoothed by 0.1 eV, has peaks of 5.2 at 1.3 eV and 7.7 at 5.9 eV.", "Light of 589 nm lies above the direct gap, so the index there is the real part of a complex one, which we haven't tested and which can change fast with the wavelength. The mean index doesn't rise from 656 nm to 486, where it is 2.43 and 2.42, so it has no Abbe number.", "Sunlight (AM1.5G) offers 52.1 mA/cm² above the band gap of 0.88 eV, of which a film 500 nm thick on a mirror, with no reflection at its front, absorbs 44.3 by direct transitions. With only the radiative loss of a perfect absorber with that gap, a film's efficiency would be 24.2%.", "The onsets share the error of HSE06's gap. In our tests on 27 semiconductors to which it gave under 1 eV, HSE06 missed the measured gap by 0.2 eV on average.", "The remaining notes are on the crystal's structure and ground state.", "In r²SCAN+rVV10, a gap as narrow as this crystal's is often half the real one, or less."]}, "run_times": {"this_property": ["HSE06 single point with band energies (8 atoms, 169 k-points, bands at 3 k-points): 13 s on 16 vCPUs (AMD EPYC).", "r²SCAN+rVV10 single point with independent-particle optics (8 atoms, 432 k-points, 54 bands, k·p interpolation between the k-points): 21 s on 4 vCPUs (AMD EPYC).", "r²SCAN+rVV10 single point with independent-particle optics (8 atoms, 432 k-points, 1 k-point for the optics, 21 empty bands): 11 s on 4 vCPUs (AMD EPYC).", "Together these used 5.6 vCPU-minutes."]}}